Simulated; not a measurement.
{"formula": "CaPd4Sn6", "space_group": "I-42m", "property": "Bader charges", "method": {"name": "r²SCAN, with Bader's analysis of the density", "program": "our DFT code", "known_error": "In our tests on over 100 crystals, our DFT code's and VASP's mean charges of an element differed by 0.01 e in the median, and by about 0.3 e at most, in perchlorates, where our DFT code's match a calculation with all the electrons."}, "notes": ["A Bader charge is not an oxidation state: in a salt it's usually smaller, and in an alloy it also counts how the atoms share the space.", "Our own script averages the atoms' charges, and gives any maximum of the density on a bond between two like atoms of a non-metal or metalloid to those atoms.", "Electrons between the atoms, as in an electride, count as an atom's unless the density has a maximum there.", "The values leave out spin–orbit coupling."], "structure": {"cell": {"a": 7.104, "c": 9.857}, "sites": [["Ca", "2a", 0, 0, 0], ["Pd", "8i", 0.1916, 0.1916, 0.4258], ["Sn", "4c", 0, 0.5, 0], ["Sn", "8i", 0.1605, 0.1605, 0.7041]], "relaxed_in": "r²SCAN", "starting_structure": "a calculated one from the Alexandria database"}, "values": {"mean_charges_e": {"Ca": 1.42, "Pd": -0.75, "Sn": 0.27}, "mean_basin_volumes_Å3": {"Ca": 14.6, "Pd": 20.9, "Sn": 25.1}}, "ground_state": {"method": "r²SCAN", "program": "our DFT code", "energy_above_hull_meV_per_atom": 85, "magnetic_order": "none"}, "run_times": {"this_property": ["Our DFT code, r²SCAN single point with Bader charges (11 atoms, 7×7×7 k-mesh): 40 s on 4 vCPUs (Intel Xeon)."]}}